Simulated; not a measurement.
{"reaction": "[TeO(OH)₅]⁻ + C₂H₅NO₂ ⇌ [TeO(C₂H₄NO₂)(OH)₄]⁻ + H₂O", "what": "Exchange of hydroxide, oxide or water for C₂H₅NO₂, to give Te(VI) with 1 × glycinate, at a net charge of −1", "ligand": {"name": "glycinate", "as_a_neutral_molecule": "C₂H₅NO₂", "SMILES_without_its_movable_protons,_and_with_its_donors_numbered": "[NH2:1]CC([O-:2])=[O:3]"}, "about": "An equilibrium in water at 25 °C and infinite dilution, of the sort that decides what wet etches, cleans and polishes dissolve and keep in solution. A complex here has one central atom, and is given in its lowest form found, with whatever number of bound waters that has. Ions and ligands are crossed to fill series, so many of these species would really precipitate, polymerise or react further, or form too slowly to be seen, and none of that is considered.", "series": ["Exchange of hydroxide, oxide or water for C₂H₅NO₂, to give M(VI) with 1 × glycinate, at a net charge of −1", "Exchange of hydroxide, oxide or water for L, with a charge of 0, to give Te(VI) with 1 × L, at a net charge of −1", "Exchange of hydroxide, oxide or water for C₂H₅NO₂, to give Te(VI) with n × glycinate, at a net charge of −1", "Exchange of hydroxide, oxide or water for C₂H₅NO₂, to give Te(VI) with 1 × glycinate, at a net charge of q"], "method": {"solvent": "There are two models of the water, both inside a continuum. The fuller one gives each solute 12 explicit outer waters, beyond any that are bound to its centre. The other has no outer waters. The continuum has no hydrogen bonds, and hydrates small or highly charged ions too weakly, so without outer waters a reaction that neutralises charge is often too favourable by many powers of ten.", "structures": "The learned potential OrbMol-v2, with a cheap continuum and corrections from DFT, searched the number of bound waters, the donors, the protons' places, the shape and the conformation. The lowest forms were then relaxed in B3LYP-D4 by PySCF, in C-PCM water with SMD's radii, with def2-SVP on H to F, def2-TZVP on heavier atoms (less the main groups' f functions), and diffuse functions on N, chalcogens and halogens. They were ranked by their free energy in ωB97M-V, the main method, less 8 kJ/mol for each bound water, which is our estimate of its gain from outer waters. The lowest was given outer waters, as were any close second and any likely form with one or two more bound waters, which may last only among outer ones. The lowest of those was then taken, by that method and the potential's vibrations, or by DFT's own where those were in doubt. It's used in every method. The model with no outer waters uses the form from which that cluster was begun, which needn't be its own lowest. Except under its clusters, a species is described below as it is with no outer waters.", "outer_waters": "The learned potential searched about 250 arrangements of the outer waters on that form, and B3LYP-D4 relaxed the whole of the likeliest cluster in which the solute keeps its protons and ligands. Its vibrations are from one-sided differences of DFT's forces, less the potential's estimate of their anharmonic error. A solute X has the chemical potential of X(H₂O)₁₂, less that of (H₂O)₁₂ at a twelfth of the liquid's concentration. One minimum so stands for the liquid's many arrangements. Bound waters may come off as it relaxes, which leaves more than 12 outer ones, and those further ones are subtracted at water's own chemical potential. The solute's conformation isn't searched again among the waters, so it may keep an inner hydrogen bond that they would really open. A free ligand, or an ion with only water's ligands, usually has the mean of two or three independent searches. Any CCSD(T) value with outer waters is ωB97M-V's, plus what CCSD(T) changes in the reaction without them, in which each proton is for this counted as H₃O⁺ less H₂O. There is none if a species has another form among the waters.", "free_energies": "All methods share the terms for nuclear motion: a rigid rotor with B3LYP-D4's unscaled harmonic vibrations, from differences of its forces, with Grimme's free-rotor entropy for modes under about 100 cm⁻¹. Small imaginary wavenumbers, which waters' nearly free turns often give, count as real. The terms include the spin's multiplicity and the symmetry number, which for a complex and its clusters is that of its donors on the nearest ideal polyhedron, halved if it's chiral and its ligand isn't. A linear complex has the whole molecule's, if that is larger. Other forms, conformers and orbital degeneracy aren't counted. Solutes are at 1 mol/L, and water is the pure liquid.", "energies": "Final energies are single points by PySCF, in the def2-TZVPD basis with density fitting, in SMD's continuum of water at 25 °C, with SMD18's radii for Br and I and at least 2 Å for each metal. Elements past Kr have def2's scalar-relativistic core potentials, and there is no other relativity, no spin–orbit coupling and no counterpoise correction. The second continuum is C-PCM, with 1.2 times the van der Waals radii (1.32 Å for H, and at least 2.4 Å for metals) and no surface tensions. The values in a vacuum are on the same structures. There most ions with two or more negative charges don't bind their last electrons, which only the basis holds in. CCSD(T) is a composite estimate of its basis limit in a vacuum, with ωB97M-V's solvation energy added: Hartree–Fock in quadruple zeta, MP2's correlation extrapolated from triple and quadruple zeta (both by PySCF), and Psi4's DLPNO-CCSD(T) less its local MP2 in triple zeta, with its normal cut-offs, but for a tight one on pairs and looser ones on triples. The bases are jun-cc-pV(n+d)Z for H, B to F and Al to Cl, cc-pwCVnZ for the d block, and aug-cc-pwCVnZ less its highest diffuse shell for the heavier p block, with core potentials from Cu on. The d block's outer cores and the heavier p block's d shells are correlated, and other cores are frozen. On 14 small reactions of ours, the local approximation was 0.014 eV (0.6% of their mean size) from canonical CCSD(T) on average, and at most 0.04 eV (3%), and bound every complex a little too weakly.", "water": "With outer waters, a water molecule's chemical potential is the step from (H₂O)₁₂ to (H₂O)₁₃, by the means of about 16 searches of each. Without them, it's that of one molecule in the continuum, at 55.34 mol/L.", "properties": "Charges, spins and Wiberg's bond orders are of ωB97M-V's orbitals in SMD, in intrinsic atomic orbitals that are built on the free atoms' Hartree–Fock orbitals. The frontier levels are that calculation's too, where the lowest empty one is often a diffuse state, and the dipole is about the centre of mass.", "tests": "Of 464 species that were searched again with twice the starts, 13 came out over 14 kJ/mol lower with outer waters, which is 2.5 powers of ten in a constant, and 13 as much higher. The largest fall was 25 kJ/mol. Of 925 searches of outer waters on ions that had several, 1 ended over 25 kJ/mol above their middle one, or the lower of two. Such a stray is left out, but wouldn't be noticed in a complex with a ligand, which nearly always has only one. In 189 reactions with no outer waters, ωB97M-V/def2-QZVPPD was 2.9 kJ/mol from the main method on average (4.2% of their free energies' mean size). In 189 reactions with no outer waters, ωB97M-V by Psi4 was 0.9 kJ/mol from the main method on average (1.3% of their free energies' mean size).", "runs": "The runs below include those on rival forms, whose warnings needn't apply to the forms that are used."}, "results": [{"model": "with 12 outer waters", "equation": "[TeO(OH)₅]⁻ + C₂H₅NO₂ ⇌ [TeO(C₂H₄NO₂)(OH)₄]⁻ + H₂O", "known_error": "We found too few measured constants of this sort to check it. As a rough guide, this is the check of our binding constants. Against 553 binding constants that were measured, or follow from measured constants, ωB97M-V's values with 12 outer waters were 2.5 powers of ten off on average (50% of their mean size), with a mean error of +1.8.", "scatter": "Independent searches of one solute's outer waters scatter by about 6 kJ/mol, which here is a standard deviation of about 1.3 in the value.", "log₁₀ K of exchange": {"ωB97M-V": -5.8, "PBE0-D3(BJ)": -4.8, "r²SCAN-D4": -6.4, "CCSD(T)": -5.3}, "agreement": "The 4 methods agree in sign, and span 1.6, or 28% of ωB97M-V's value. They share the structures and the model of the water, whose errors aren't in that spread."}, {"model": "with no outer waters", "equation": "[TeO(OH)₅]⁻ + C₂H₅NO₂ ⇌ [TeO(C₂H₄NO₂)(OH)₄]⁻ + H₂O", "known_error": "We found too few measured constants of this sort to check it. As a rough guide, this is the check of our binding constants. Against 553 binding constants that were measured, or follow from measured constants, ωB97M-V's values with no outer waters were 9.3 powers of ten off on average (185% of their mean size), with a mean error of +9.3.", "log₁₀ K of exchange": {"ωB97M-V": -3.2, "PBE0-D3(BJ)": -2.2, "r²SCAN-D4": -2.7, "LC-ωPBE-D3(BJ)": -3.0, "CCSD(T)": -2.6}, "agreement": "The 5 methods agree in sign, and span 1.0, or 31% of ωB97M-V's value. They share the structures and the model of the water, whose errors aren't in that spread.", "in_another_continuum": {"ωB97M-V in C-PCM": -1.6}}], "free_energy's_parts_kJ_per_mol": {"ωB97M-V energy in a vacuum": -163.0, "ωB97M-V SMD solvation": 163.4, "B3LYP-D4 nuclear motion, with spin and symmetry": 17.7, "total with no outer waters": 18.1, "ωB97M-V change to the model with outer waters": 15.1, "total with 12 outer waters": 33.2}, "species": [{"species": "[TeO(OH)₅]⁻", "spin": "singlet", "coordination_number": 6, "shape": "octahedral", "opposite_each_other": ["O and OH", "OH and OH", "OH and OH"], "bonds_to_the_centre": [{"donor": "O", "B3LYP-D4_lengths_Å": [1.851], "ωB97M-V_bond_orders": [0.93]}, {"donor": "OH", "B3LYP-D4_lengths_Å": [1.999, 1.999, 2.008, 2.012, 2.021], "ωB97M-V_bond_orders": [0.56, 0.56, 0.55, 0.54, 0.54]}], "ωB97M-V_charges_e": {"Te": 2.78, "OH, on average": -0.52, "O": -1.17}, "most_positive_proton": {"on": "O", "ωB97M-V_charge_e": 0.404, "B3LYP-D4_bond_length_Å": 0.974}, "ωB97M-V_levels_eV": {"highest filled": -10.301, "lowest empty": -0.011}, "ωB97M-V_dipole_D": 10.99, "ωB97M-V_SMD_solvation_energy_kJ_per_mol": -340.0, "CCSD_T1_diagnostic": 0.016, "B3LYP-D4_zero_point_energy_kJ_per_mol": 181.6, "symmetry_number": 4, "searched": {"relaxations by the learned potential": 264, "constitutions ranked by DFT": 10, "forms that DFT began to relax": 6}, "its_clusters_with_outer_waters": [{"hydrogen_bonds_given_to_the_outer_waters": 5, "hydrogen_bonds_taken_from_them": 8, "ωB97M-V_charge_on_them_e": -0.22, "B3LYP-D4_bonds_to_the_centre_Å": {"O": [1.887], "OH": [1.968, 1.979, 1.999, 2.007, 2.013]}, "ωB97M-V_chemical_potential_less_that_with_no_outer_waters_kJ_per_mol": -8.5}, {"hydrogen_bonds_given_to_the_outer_waters": 5, "hydrogen_bonds_taken_from_them": 8, "ωB97M-V_charge_on_them_e": -0.25, "B3LYP-D4_bonds_to_the_centre_Å": {"O": [1.888], "OH": [1.976, 1.988, 1.989, 1.99, 2.001]}, "ωB97M-V_chemical_potential_less_that_with_no_outer_waters_kJ_per_mol": -16.5}, {"hydrogen_bonds_given_to_the_outer_waters": 4, "hydrogen_bonds_taken_from_them": 7, "ωB97M-V_charge_on_them_e": -0.25, "B3LYP-D4_bonds_to_the_centre_Å": {"O": [1.877], "OH": [1.972, 1.984, 1.988, 2.008, 2.011]}, "ωB97M-V_chemical_potential_less_that_with_no_outer_waters_kJ_per_mol": -9.2}]}, {"species": "C₂H₅NO₂", "spin": "singlet", "the_ligands'_movable_protons_are_on": {"amine N": 1}, "most_positive_proton": {"on": "N", "ωB97M-V_charge_e": 0.39, "B3LYP-D4_bond_length_Å": 1.029}, "ωB97M-V_most_negative_donor's_charge_e": -0.76, "ωB97M-V_levels_eV": {"highest filled": -9.966, "lowest empty": 1.012}, "ωB97M-V_dipole_D": 15.44, "ωB97M-V_SMD_solvation_energy_kJ_per_mol": -195.6, "CCSD_T1_diagnostic": 0.016, "B3LYP-D4_zero_point_energy_kJ_per_mol": 213.5, "symmetry_number": 1, "searched": {"relaxations by the learned potential": 264, "constitutions ranked by DFT": 4, "forms that DFT began to relax": 11}, "its_clusters_with_outer_waters": [{"hydrogen_bonds_given_to_the_outer_waters": 3, "hydrogen_bonds_taken_from_them": 3, "ωB97M-V_charge_on_them_e": -0.06, "ωB97M-V_chemical_potential_less_that_with_no_outer_waters_kJ_per_mol": -8.4}, {"hydrogen_bonds_given_to_the_outer_waters": 2, "hydrogen_bonds_taken_from_them": 3, "ωB97M-V_charge_on_them_e": -0.11, "ωB97M-V_chemical_potential_less_that_with_no_outer_waters_kJ_per_mol": -5.4}, {"hydrogen_bonds_given_to_the_outer_waters": 3, "hydrogen_bonds_taken_from_them": 5, "ωB97M-V_charge_on_them_e": -0.12, "ωB97M-V_chemical_potential_less_that_with_no_outer_waters_kJ_per_mol": -6.4}]}, {"species": "[TeO(C₂H₄NO₂)(OH)₄]⁻", "spin": "singlet", "coordination_number": 6, "shape": "octahedral", "opposite_each_other": ["O and OH", "OH and OH", "OH and amine N of C₂H₄NO₂"], "bonds_to_the_centre": [{"donor": "amine N of C₂H₄NO₂", "B3LYP-D4_lengths_Å": [2.269], "ωB97M-V_bond_orders": [0.38]}, {"donor": "O", "B3LYP-D4_lengths_Å": [1.858], "ωB97M-V_bond_orders": [0.92]}, {"donor": "OH", "B3LYP-D4_lengths_Å": [1.955, 1.978, 1.997, 2.001], "ωB97M-V_bond_orders": [0.64, 0.59, 0.56, 0.56]}], "ωB97M-V_charges_e": {"Te": 2.74, "C₂H₄NO₂": -0.55, "OH, on average": -0.51, "O": -1.14}, "most_positive_proton": {"on": "O", "ωB97M-V_charge_e": 0.409, "B3LYP-D4_bond_length_Å": 0.974}, "ωB97M-V_levels_eV": {"highest filled": -9.999, "lowest empty": -0.192}, "ωB97M-V_dipole_D": 12.47, "ωB97M-V_SMD_solvation_energy_kJ_per_mol": -341.4, "CCSD_T1_diagnostic": 0.0162, "B3LYP-D4_zero_point_energy_kJ_per_mol": 334.3, "symmetry_number": 1, "searched": {"relaxations by the learned potential": 352, "constitutions ranked by DFT": 42, "forms that DFT began to relax": 13}, "other_forms": [{"form": "[TeO₂(C₂H₄NO₂)(OH)₂]⁻", "spin": "singlet", "shape": "octahedral", "donors": {"amine N of C₂H₄NO₂": 1, "carboxyl O of C₂H₄NO₂": 1, "OH": 2, "O": 2}, "free_energy_above_it_with_no_outer_waters_kJ_per_mol": {"ωB97M-V": 7.4, "PBE0-D3(BJ)": 8.3, "r²SCAN-D4": 10.0, "LC-ωPBE-D3(BJ)": 7.8}}], "B3LYP-D4_harmonic_wavenumbers_cm⁻¹": "45 69 121 144 164 194 213 216 234 240 257 265 269 279 291 312 319 392 518 521 540 556 585 599 628 726 748 763 908 975 988 992 1017 1063 1166 1194 1286 1310 1359 1403 1452 1549 1602 3022 3073 3149 3441 3512 3736 3737 3739", "B3LYP-D4_atoms_Å": "Te 0.000 0.000 0.000; N 0.625 -0.200 2.172; C 2.020 0.077 2.572; C 2.386 1.566 2.567; O 3.567 1.837 2.876; O 1.484 2.410 2.286; H 0.392 -1.176 2.386; H -0.026 0.383 2.713; H 2.699 -0.473 1.907; H 2.171 -0.304 3.595; O 1.869 0.540 -0.453; O -0.276 1.895 0.397; O -0.691 0.464 -1.795; O -1.838 -0.224 0.758; O 0.289 -1.815 -0.272; H 2.379 -0.267 -0.645; H 0.368 2.155 1.127; H -0.756 -0.355 -2.317; H -2.085 -1.161 0.669", "its_clusters_with_outer_waters": [{"hydrogen_bonds_given_to_the_outer_waters": 4, "hydrogen_bonds_taken_from_them": 8, "ωB97M-V_charge_on_them_e": -0.3, "B3LYP-D4_bonds_to_the_centre_Å": {"amine N of C₂H₄NO₂": [2.223], "O": [1.889], "OH": [1.957, 1.97, 1.974, 1.988]}, "ωB97M-V_chemical_potential_less_that_with_no_outer_waters_kJ_per_mol": -12.1}], "the_first_cluster's_B3LYP-D4_atoms_Å": "Te 0.000 0.000 0.000; N 1.298 -0.017 1.805; C 2.353 0.994 2.042; C 1.870 2.313 2.644; O 2.736 2.993 3.254; O 0.667 2.657 2.482; H 1.793 -0.939 1.744; H 0.669 -0.080 2.613; H 2.862 1.209 1.091; H 3.094 0.545 2.718; O 1.692 0.034 -1.015; O 0.134 1.952 -0.027; O -1.079 0.179 -1.638; O -1.571 0.252 1.193; O -0.104 -1.882 0.111; H 1.880 -0.835 -1.472; H 0.214 2.285 0.912; H -1.581 -0.657 -1.777; H -2.203 -0.516 1.121; O 2.438 -2.213 -2.301; H 1.852 -2.427 -3.043; H 2.256 -2.905 -1.621; O 1.951 5.438 4.218; H 2.757 5.820 4.595; H 2.231 4.556 3.867; O -2.243 -2.401 -1.435; H -1.403 -2.434 -0.906; H -2.199 -3.131 -2.070; O 2.973 -2.262 1.976; H 2.695 -2.444 2.904; H 2.591 -2.964 1.409; O -1.288 1.064 3.801; H -0.584 1.716 3.618; H -1.508 0.759 2.890; O -1.137 -2.948 2.324; H -0.879 -3.882 2.345; H -0.685 -2.557 1.523; O -0.417 -1.491 4.560; H -0.711 -2.000 3.768; H -0.684 -0.560 4.380; O 2.014 2.079 -2.857; H 1.873 1.368 -2.191; H 1.452 2.806 -2.549; O 1.787 -3.696 -0.090; H 1.049 -3.024 -0.009; H 1.358 -4.564 -0.107; O 5.328 2.203 3.670; H 4.383 2.440 3.500; H 5.354 1.238 3.586; O -3.358 -1.816 1.096; H -3.209 -2.111 0.173; H -2.756 -2.388 1.620; O 2.193 -2.265 4.612; H 1.253 -1.945 4.629; H 2.197 -3.065 5.158"}], "run_times": ["a search by a learned potential (OrbMol-v2, with a cheap continuum), with single points by B3LYP-D4 in C-PCM water in PySCF, 4 runs (3 to 15 atoms): 18 to 102 s each on 8 vCPUs (AMD EPYC, Intel Xeon).", "relaxation of the likeliest forms by B3LYP-D4 in C-PCM water, in PySCF, 3 runs (12 to 19 atoms): 285 to 793 s each on 8 vCPUs (AMD EPYC).", "a search by a learned potential (OrbMol-v2, with a cheap continuum), with single points and forces by B3LYP-D4 in C-PCM water in PySCF, 3 runs (15 to 22 atoms): 111 to 703 s each on 8 vCPUs (AMD EPYC).", "relaxation of the likeliest forms by B3LYP-D4 in C-PCM water, in PySCF, 3 runs (3 to 10 atoms): 17 to 198 s each on 4 vCPUs (AMD EPYC).", "vibrations by B3LYP-D4 in C-PCM water, in PySCF, 3 runs (3 to 12 atoms): 5 to 364 s each on 4 vCPUs (AMD EPYC, Intel Xeon).", "def2-TZVPD single points in PySCF, in four functionals in SMD water, and in ωB97M-V also in C-PCM and a vacuum, 10 runs (3 to 19 atoms): 11 to 761 s each on 4 vCPUs (AMD EPYC, Intel Xeon).", "a search of outer waters by a learned potential (OrbMol-v2, with a cheap continuum), 7 runs (46 to 55 atoms): 730 to 1,175 s each on 32 vCPUs (AMD EPYC).", "relaxation with outer waters by B3LYP-D4 in C-PCM water, in PySCF, 7 runs (46 to 55 atoms): 357 to 1,335 s each on 16 vCPUs (AMD EPYC, Intel Xeon).", "vibrations with outer waters by B3LYP-D4 in C-PCM water, in PySCF, 12 runs (46 to 55 atoms): 1,199 to 2,394 s each on 32 vCPUs (AMD EPYC, Intel Xeon).", "def2-TZVPD single points in PySCF, in three functionals in SMD water, 6 runs (46 to 48 atoms): 569 to 831 s each on 16 vCPUs (AMD EPYC, Intel Xeon).", "vibrations by B3LYP-D4 in C-PCM water, in PySCF, 2 runs (16 to 19 atoms): 216 to 349 s each on 16 vCPUs (AMD EPYC).", "def2-TZVPD single points in PySCF, in three functionals in SMD water (55 atoms): 761 s on 32 vCPUs (AMD EPYC)."]}